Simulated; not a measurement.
{"formula": "C15H21BrO", "space_group": "P2_1", "property": "relaxed structure and formation energy", "method": {"name": "r²SCAN+rVV10", "program": "dft", "known_error": "On molecular and organic crystals with hydrogen in our tests, none with a Hubbard U, it put 14 formation energies 0.1 eV per atom below their measured enthalpies, and made volumes 5% too small, on average. Its competing phases and elements may have used any of our builds. Put on one zero, their energies agreed within 0.13 meV per atom in nine of ten, but about one magnetic run in fifty ended in another state."}, "notes": ["The hull is built from a list of measured and predicted phases of these elements, in the same method. Most of those were relaxed by a learned potential and then loosely by DFT, which in a few left the potential's cell as it was.", "The formation energy leaves out zero-point energy, which matters with so much hydrogen.", "The cohesive energy is relative to free atoms, and not to free molecules.", "An organic compound can lie far above the hull and still keep, since its bonds change only over high barriers.", "The groups are judged by their atoms' distances, and leave out bonds to metals.", "A label such as C1 counts that element's sites, in the structure's order.", "The formation energy is relative to graphite, H₂ molecules, O₂ molecules and solid Br₂.", "Our list of phases has no other structure of this formula, so none was compared.", "In a crystal of molecules, the gap in r²SCAN+rVV10 was typically 35 to 45% narrower than by G₀W₀ in our tests."], "values": {"formation_energy_eV_per_atom": -0.116, "energy_above_hull_meV_per_atom": 145, "cohesive_energy_eV_per_atom": 4.56, "band_gap_eV": 4.18, "gap_is_direct": false, "least_direct_gap_eV": 4.21, "density_g_per_cm3": 1.57, "volume_Å3_per_atom": 8.3, "magnetic_order": "none", "covalent_groups_of_non_metals_per_formula_unit": {"C15H21BrO": 1}, "dimensions_of_bonding": 0, "is_polar": true, "nearest_neighbours_Å": {"C–H": 1.09, "C–O": 1.22, "C–C": 1.5, "C–Br": 2.01}, "neighbours": {"C1": "1 O at 1.22 Å and 2 C at 1.50 and 1.51 Å", "C2, C7, C8 and C13": "4 C at 1.50 to 1.60 Å", "C3, C5, C10, C12 and C14": "2 H at 1.09 to 1.10 Å (106 to 109° apart) and 2 C at 1.51 to 1.57 Å (C–C–C 87 to 115°)", "C4, C9 and C15": "3 H at 1.09 Å and 1 C at 1.50 to 1.53 Å", "C6": "1 H at 1.09 Å and 3 C (1 at 1.53, 1 at 1.55 and 1 at 1.58 Å)", "C11": "1 H at 1.09 Å, 2 C at 1.51 and 1.53 Å (C–C–C 114°) and 1 Br at 2.01 Å", "H1, H2, H3, H4, H5, H6, H7, H8, H9, H10, H11, H12, H13, H14, H15, H16, H17, H18, H19, H20 and H21": "1 C at 1.09 to 1.10 Å", "O": "1 C at 1.22 Å", "Br": "1 C at 2.01 Å"}, "lowest_mixture_of_other_formulas": [{"formula": "CH4", "space_group": "I-43m", "share_of_atoms": 0.592, "formation_energy_eV_per_atom": -0.258, "structure_is_from": "the Materials Project"}, {"formula": "C", "share_of_atoms": 0.276}, {"formula": "(H3O)Br", "space_group": "R3m", "share_of_atoms": 0.132, "formation_energy_eV_per_atom": -0.827, "structure_is_from": "the Materials Project"}], "energy_above_that_mixture_meV_per_atom": 145}, "structure": {"cell": {"a": 7.034, "b": 12.124, "c": 7.399, "beta": 91.98}, "sites": [["C", "2a", 0.0086, 0, 0.3136], ["C", "2a", 0.0331, 0.5436, 0.5021], ["C", "2a", 0.0518, 0.6722, 0.5204], ["C", "2a", 0.0908, 0.9956, 0.6481], ["C", "2a", 0.1142, 0.5527, 0.833], ["C", "2a", 0.2568, 0.5398, 0.4832], ["C", "2a", 0.2634, 0.6559, 0.571], ["C", "2a", 0.3027, 0.5908, 0.7561], ["C", "2a", 0.3221, 0.7244, 0.019], ["C", "2a", 0.3753, 0.4922, 0.6423], ["C", "2a", 0.4071, 0.2042, 0.1933], ["C", "2a", 0.4145, 0.7382, 0.5177], ["C", "2a", 0.4352, 0.6438, 0.9043], ["C", "2a", 0.4772, 0.2925, 0.3231], ["C", "2a", 0.4788, 0.0521, 0.9767], ["H", "2a", 0.0407, 0.2148, 0.3861], ["H", "2a", 0.0595, 0.0333, 0.7777], ["H", "2a", 0.0361, 0.7105, 0.3869], ["H", "2a", 0.033, 0.6222, 0.8852], ["H", "2a", 0.0692, 0.9065, 0.6588], ["H", "2a", 0.1354, 0.494, 0.9436], ["H", "2a", 0.2411, 0.0092, 0.6226], ["H", "2a", 0.2302, 0.6796, 0.1095], ["H", "2a", 0.2312, 0.7793, 0.9371], ["H", "2a", 0.2979, 0.5268, 0.3439], ["H", "2a", 0.3456, 0.4092, 0.6925], ["H", "2a", 0.3183, 0.1445, 0.2622], ["H", "2a", 0.3498, 0.8017, 0.4307], ["H", "2a", 0.3567, 0.3384, 0.3736], ["H", "2a", 0.3768, 0.0025, 0.0499], ["H", "2a", 0.4175, 0.7753, 0.1031], ["H", "2a", 0.405, 0.0875, 0.8584], ["H", "2a", 0.4107, 0.4969, 0.0699], ["H", "2a", 0.4333, 0.8514, 0.7466], ["H", "2a", 0.473, 0.9976, 0.3841], ["H", "2a", 0.4811, 0.1951, 0.5639], ["O", "2a", 0.1295, 0.931, 0.284], ["Br", "2a", 0.2181, 0.2722, 0.0168]], "relaxed_in": "r²SCAN+rVV10", "before_relaxation": {"source": "a measured one from the Crystallography Open Database", "space_group": "P2_1", "cell": {"a": 7.189, "b": 12.397, "c": 7.638, "beta": 93.2}, "sites": [["C", "2a", 0.0006, 0, 0.3235], ["C", "2a", 0.0426, 0.541, 0.5007], ["C", "2a", 0.0612, 0.6669, 0.5171], ["C", "2a", 0.075, 0.9943, 0.6514], ["C", "2a", 0.1184, 0.5514, 0.8219], ["C", "2a", 0.2621, 0.5374, 0.4867], ["C", "2a", 0.2683, 0.6511, 0.5707], ["C", "2a", 0.3044, 0.5882, 0.7536], ["C", "2a", 0.3267, 0.7208, 0.0074], ["C", "2a", 0.3752, 0.491, 0.6454], ["C", "2a", 0.4109, 0.1985, 0.1931], ["C", "2a", 0.4142, 0.7319, 0.523], ["C", "2a", 0.4344, 0.6409, 0.8975], ["C", "2a", 0.4769, 0.285, 0.3219], ["C", "2a", 0.4833, 0.0514, 0.9829], ["H", "2a", 0.0105, 0.198, 0.3916], ["H", "2a", 0.0322, 0.0217, 0.7596], ["H", "2a", 0.0388, 0.705, 0.407], ["H", "2a", 0.0535, 0.6129, 0.8679], ["H", "2a", 0.0645, 0.9171, 0.6501], ["H", "2a", 0.141, 0.5, 0.9164], ["H", "2a", 0.2028, 0.0144, 0.641], ["H", "2a", 0.2454, 0.6818, 0.0802], ["H", "2a", 0.2543, 0.7681, 0.9309], ["H", "2a", 0.3111, 0.5287, 0.3704], ["H", "2a", 0.3318, 0.4213, 0.6837], ["H", "2a", 0.3446, 0.1441, 0.2587], ["H", "2a", 0.3538, 0.7881, 0.4523], ["H", "2a", 0.3709, 0.3239, 0.3632], ["H", "2a", 0.3999, 0.008, 0.047], ["H", "2a", 0.4131, 0.7626, 0.0799], ["H", "2a", 0.4163, 0.0832, 0.8836], ["H", "2a", 0.4179, 0.5071, 0.0566], ["H", "2a", 0.4438, 0.8359, 0.7351], ["H", "2a", 0.4913, 0.9907, 0.3671], ["H", "2a", 0.4979, 0.1959, 0.5491], ["O", "2a", 0.1204, 0.9343, 0.2973], ["Br", "2a", 0.2259, 0.266, 0.0216]]}}, "measured": ["Measured at an unlisted temperature: a = 7.189 Å, b = 12.397 Å, c = 7.638 Å and β = 93.20° (Journal of the American Chemical Society, 2001; COD 4115422). The relaxed volume is 7.2% smaller. In the measured cell, the relaxed fractional coordinates put every atom but H within 0.15 Å of its measured place, and every H within 0.34 Å. A measured place of H is often rough, above all where it was found with X-rays, which hardly see H and put it too near the atom that it is bonded to."], "notes_on_the_results": {"notes": ["DFT reaches this structure both by itself and after a learned potential has taken the relaxation's first steps. No distortion of lower symmetry was looked for, except any that an order of spins or orbitals brings, so the crystal may be unstable against one.", "Its volume ends 7% smaller than in the measured structure from which it began. The calculation leaves out thermal and zero-point expansion.", "The strongest bonds, judged by their lengths, form separate C₁₅H₂₁OBr groups, and the shortest contact between those is H–H at 2.23 Å. Between atoms other than H it is C–C at 3.47 Å.", "No moments survive from a start with parallel spins.", "The band gap is indirect, from the zone-boundary point k = (0, 0, 0.5) to the zone-boundary point k = (0.5, 0, −0.5). The least direct gap lies at the zone-boundary point k = (0.5, 0, −0.5). Here k is in the reciprocal axes of the conventional cell."]}, "run_times": {"relaxation_and_ground_state": ["The learned potential PET-MAD, first guess at the structure, which DFT may not use (76 atoms): 47 s on 4 vCPUs (AMD EPYC).", "r²SCAN+rVV10 single point, 2 runs (76 atoms, 18 k-points, spin-polarised): 20 to 23 s each on 16 vCPUs (AMD EPYC).", "r²SCAN+rVV10 relaxation, 4 runs (76 atoms): from 22 s (12 k-points, 6 steps) to 52 s (18 k-points, 13 steps) on 16 vCPUs (AMD EPYC), summing to 2.2 min.", "r²SCAN+rVV10 single point with band energies, 3 runs (76 atoms, 18 k-points): from 24 s (bands at 29 k-points) to 46 s (bands at 69 k-points) on 16 vCPUs (AMD EPYC), summing to 1.7 min.", "Together these used 77 vCPU-minutes."]}}